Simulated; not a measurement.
{"formula": "Ba6Sb2NSe", "space_group": "P2_1/c", "property": "orbital make-up of the electronic states", "method": {"name": "r²SCAN+rVV10, with Löwdin's projections of the states", "program": "our DFT code", "known_error": "In our tests on 61 crystals, our DFT code and VASP agreed within 0.05 eV on a centre and 1 point on a share nine times in ten, but another choice of orbitals often changes a share by 10 to 60% of itself, and typically moves a centre by 0.1 eV, or by 0.3 for an early metal's d and 0.7 for a metal's p."}, "notes": ["Our DFT code projects the states on free atoms' orbitals, made orthogonal by Löwdin's method, and our own script averages over energy, so counts and shares are approximate.", "A shell's centre is the mean energy of the middle 80% of its filled states, over all its element's atoms, and its marks are the means around their 10% and 90% points. Its count includes its share of the bonds, so a formally empty shell has one too.", "What a shell has below the lowest energy that is counted, as in the 2s bands of N, O and F, is left out, so its count can be short.", "Energies are from the Fermi level, and states are counted down to −12 eV, or −17 for Ba 5p and Sb 5s. A shell may have gaps between its marks, so its centre is a mean and needn't be a level. Weight in a distant band can pull a mark far out, and the centre too.", "Densities of states are of both spins, and are converged to about 5%, except beside narrow peaks and in dips. Those at the Fermi level are averaged over about 0.1 eV, so beside a steep edge they take in its tail.", "The rest of the states lies in shells that aren't named, such as most elements' outer s, or in no orbital, as between the atoms. Most metals' empty p shells aren't projected on, so their neighbours' counts and shares take in part of that weight.", "The empty d shell of Ba is projected on for the shares, and not for the counts.", "The d shell of Ba is wide enough to take in part of the neighbours' states, so its weight at the Fermi level can be too high.", "These states are calculated without spin–orbit coupling, which would split Ba 5p, Sb 5p and Se 4p."], "caution": "The crystal's structure or ground state is in some doubt; see the notes after the results.", "values": {"filled_shells": {"Ba 5p": {"electrons_per_atom": 6.0, "centre_eV": -14.41, "lower_mark_eV": -15.0, "upper_mark_eV": -13.7}, "Sb 5s": {"electrons_per_atom": 1.8, "centre_eV": -8.96, "lower_mark_eV": -9.2, "upper_mark_eV": -8.9}, "Sb 5p": {"electrons_per_atom": 4.8, "centre_eV": -2.15, "lower_mark_eV": -2.7, "upper_mark_eV": -1.7}, "N 2p": {"electrons_per_atom": 4.8, "centre_eV": -1.93, "lower_mark_eV": -2.5, "upper_mark_eV": -1.7}, "Se 4p": {"electrons_per_atom": 5.3, "centre_eV": -3.52, "lower_mark_eV": -3.7, "upper_mark_eV": -2.4}}, "states_at_the_fermi_level_per_eV_per_atom": 0.38, "mean_states_per_eV_per_atom_in_ranges_from_the_fermi_level": {"−1.5 to 0 eV": 0.067, "−0.3 to 0 eV": 0.31, "0 to 0.3 eV": 0.55, "0 to 1.5 eV": 0.83}, "shares_at_the_fermi_level_percent": {"Ba 5d": 75, "Sb 5p": 6, "Sb 5s": 1, "Se 4p": 1, "N 2p": 1, "the rest": 17}, "states_at_the_fermi_level_per_eV_per_atom_of_its_element": {"Ba 5d": 0.47, "Sb 5s": 0.016, "Sb 5p": 0.12, "N 2p": 0.028, "Se 4p": 0.032}}, "structure": {"cell": {"a": 7.645, "b": 8.736, "c": 13.674, "beta": 124.06}, "sites": [["Ba", "4e", 0.1124, 0.2132, 0.4481], ["Ba", "4e", 0.2479, 0.6739, 0.45], ["Ba", "4e", 0.3292, 0.0328, 0.2292], ["Sb", "4e", 0.2061, 0.0892, 0.7482], ["N", "2a", 0, 0, 0], ["Se", "2d", 0.5, 0, 0.5]], "relaxed_in": "r²SCAN+rVV10", "starting_structure": "a calculated one from the Alexandria database"}, "ground_state": {"method": "r²SCAN+rVV10", "program": "our DFT code", "energy_above_hull_meV_per_atom": 100, "magnetic_order": "ferromagnetic", "kind_of_order_is_decided_in_this_method": false}, "notes_on_the_results": {"notes": ["Within 1.5 eV of the Fermi level the density of states, per eV and atom and averaged over about 0.1 eV, is highest (1.12) at +0.55 eV. It stays above half of that from +0.18 to +1.28 eV. Unaveraged, it is under 0.002, as in a gap or a very light band, from about −1.53 to −0.53 eV.", "The remaining notes are on the crystal's structure and ground state.", "The magnetic order is undecided, since a rougher run with opposed spins, which are slight within the atomic spheres, ended near or below parallel spins and wasn't followed up. DFT often gives a metal weak moments that the real one lacks, so this one's may not be real."]}, "run_times": {"this_property": ["Our DFT code, r²SCAN+rVV10 single point with density of states, 2 runs (20 atoms, 80 k-points, 432-point k-mesh for the density of states, spin-polarised): 8.1 to 9.2 min each on 16 vCPUs (Intel Xeon).", "Of these, the runs added for the analysis of the shells (methods run: r²SCAN+rVV10) used 2.2 vCPU-hours.", "Of these, the runs added for the analysis of the Fermi level (methods run: r²SCAN+rVV10) used 2.5 vCPU-hours.", "A calculation may also rest on runs that weren't added for it."]}}